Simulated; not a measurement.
{"series": "Loss of Br from AlBrₙ as a radical, in the gas", "what_changes": "the number of ligands, n", "about": "These values are gathered from the members' own records, and the series may have further members that aren't given here. A pair of members is compared in the methods that have both. The methods disagree on it if two put it in opposite orders, each by more than any stated margin, and it's otherwise too close to tell if one is within that margin. Signs are counted likewise. A percentage is null where the mean size is within the margin. Agreement between methods doesn't show that they're right.", "quantities": [{"quantity": "the reaction's enthalpy at 298 K, in kJ/mol", "methods_and_checks": ["Single points, in Gaussian bases, on PBE0-D3(BJ) structures, with shared vibrational and spin–orbit terms. CCSD(T) is in a triple-zeta basis, with MP2's correction to quadruple zeta. A member may never have been made. The check that follows covers only the members that are marked as within it. On 36 measured main-group bond enthalpies (nearly all to H, halogens or alkyls, and none of them to Ga or In), ωB97M-V is off by a mean of 10 kJ/mol (3.1%), and passes the marks that were set beforehand."], "members": [{"member": "AlBr3", "ωB97M-V": 403.1, "PBE0-D3(BJ)": 395.5, "r²SCAN-D4": 399.0, "ωB97M(2)": 407.5, "CCSD(T)": 408.6}, {"member": "AlBr2", "ωB97M-V": 207.6, "PBE0-D3(BJ)": 243.0, "r²SCAN-D4": 263.4, "ωB97M(2)": 220.9, "CCSD(T)": 224.7}, {"member": "AlBr", "ωB97M-V": 439.8, "PBE0-D3(BJ)": 432.0, "r²SCAN-D4": 435.9, "ωB97M(2)": 442.3, "CCSD(T)": 432.3}], "agreement": {"margin": 4.0, "all methods": {"on_each_member's_sign": {"agree": 3, "disagree": 0}, "on_each_pair's_order": {"agree": 3, "disagree": 0}}, "PBE0-D3(BJ) against ωB97M-V": {"on_each_member's_sign": {"agree": 3, "disagree": 0}, "on_each_pair's_order": {"agree": 3, "disagree": 0}, "mean_difference": 6.67, "mean_absolute_difference_as_percent_of_the_mean_size": 4.8, "mean_absolute_difference_in_changes_between_members_as_percent_of_their_mean_size": 18.6}, "r²SCAN-D4 against ωB97M-V": {"on_each_member's_sign": {"agree": 3, "disagree": 0}, "on_each_pair's_order": {"agree": 3, "disagree": 0}, "mean_difference": 15.9, "mean_absolute_difference_as_percent_of_the_mean_size": 6.1, "mean_absolute_difference_in_changes_between_members_as_percent_of_their_mean_size": 25.8}, "ωB97M(2) against ωB97M-V": {"on_each_member's_sign": {"agree": 3, "disagree": 0}, "on_each_pair's_order": {"agree": 3, "disagree": 0}, "mean_difference": 6.73, "mean_absolute_difference_as_percent_of_the_mean_size": 1.9, "mean_absolute_difference_in_changes_between_members_as_percent_of_their_mean_size": 4.7}, "CCSD(T) against ωB97M-V": {"on_each_member's_sign": {"agree": 3, "disagree": 0}, "on_each_pair's_order": {"agree": 3, "disagree": 0}, "mean_difference": 5.03, "mean_absolute_difference_as_percent_of_the_mean_size": 2.9, "mean_absolute_difference_in_changes_between_members_as_percent_of_their_mean_size": 10.6}}}, {"quantity": "the length of the bond that breaks, in Å", "methods_and_checks": ["Relaxed in PBE0-D3(BJ), in the DFT code. On 33 measured gas-phase bond lengths, PBE0-D3(BJ) is off by a mean of 0.009 Å (0.5%), and passes the marks that were set beforehand."], "members": [{"member": "AlBr3", "PBE0-D3(BJ)": 2.225}, {"member": "AlBr2", "PBE0-D3(BJ)": 2.262}, {"member": "AlBr", "PBE0-D3(BJ)": 2.313}]}]}